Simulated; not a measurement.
{"formula": "Sc5In4Ga", "space_group": "P4/mmm", "property": "relaxed structure and formation energy", "method": {"name": "r²SCAN", "program": "dft", "known_error": "On alloys and other crystals with few anions or none in our tests, it missed measured formation enthalpies by 0.05 eV per atom and volumes by 1.5% on average. Its competing phases and elements may have used any of our builds. Put on one zero, their energies agreed within 0.13 meV per atom in nine of ten, but about one magnetic run in fifty ended in another state."}, "notes": ["A learned potential took the relaxation's first steps, and DFT finished it. No distortion of lower symmetry was looked for, except any that an order of spins or orbitals brings, so the crystal may be unstable against one.", "The hull is built from a list of measured and predicted phases of these elements, in the same method. Most of those were relaxed by a learned potential and then loosely by DFT, which in a few left the potential's cell as it was.", "In our tests the cohesive energies of 22 transition metals missed by 0.4 eV per atom on average, and a compound carries its elements' errors in proportion.", "The states at the Fermi level are averaged over about 0.1 eV.", "A label such as Sc1 counts that element's sites, in the structure's order.", "The formation energy is relative to hcp Sc (ferromagnetic in r²SCAN, unlike the real metal; the moments lower that metal by about 40 meV per Sc atom), tetragonal In and α-Ga.", "Our list of phases has no other structure of this formula, so none was compared.", "r²SCAN can give a metal moments that are too large, or that the real one lacks, and can choose the wrong order."], "caution": "Some of these results are doubtful; see the notes after them.", "values": {"formation_energy_eV_per_atom": -0.569, "energy_above_hull_meV_per_atom": 13, "cohesive_energy_eV_per_atom": 3.83, "band_gap_eV": 0.0, "states_at_fermi_level_per_eV_per_atom": 0.55, "unenhanced_sommerfeld_coefficient_mJ_per_K2_per_mol_of_atoms": 1.29, "density_g_per_cm3": 5.81, "volume_Å3_per_atom": 21.54, "magnetic_order": "antiferromagnetic", "kind_of_order_is_decided_in_this_method": false, "net_moment_μB_per_formula_unit": 0.0, "dimensions_of_bonding": 3, "is_polar": false, "nearest_neighbours_Å": {"Sc–Ga": 2.93, "Sc–In": 3.13}, "neighbours": {"Sc1": "8 In at 3.14 Å and 4 Sc at 3.17 Å [cuboctahedron]", "Sc2": "8 In (4 at 3.13 and 4 at 3.14 Å) and 4 Sc at 3.17 Å [cuboctahedron]", "Sc3": "4 Ga at 2.93 Å, 4 In at 3.16 Å and 4 Sc at 3.17 Å [cuboctahedron]", "In1": "8 Sc at 3.14 Å and 4 In at 3.17 Å [cuboctahedron]", "In2": "8 Sc (4 at 3.13 and 4 at 3.16 Å) and 4 In at 3.17 Å [cuboctahedron]", "Ga": "8 Sc at 2.93 Å and 4 Ga at 3.17 Å [cuboctahedron]"}, "lowest_mixture_of_other_formulas": [{"formula": "ScIn", "space_group": "P4/mmm", "share_of_atoms": 0.8, "formation_energy_eV_per_atom": -0.556, "structure_is_from": "the Materials Project"}, {"formula": "ScGa", "space_group": "Cmcm", "share_of_atoms": 0.2, "formation_energy_eV_per_atom": -0.683, "structure_is_from": "the Materials Project"}], "energy_above_that_mixture_meV_per_atom": 13}, "structure": {"cell": {"a": 3.17, "c": 21.429}, "sites": [["Sc", "1a", 0, 0, 0], ["Sc", "2g", 0, 0, 0.2055], ["Sc", "2g", 0, 0, 0.4116], ["In", "2h", 0.5, 0.5, 0.1026], ["In", "2h", 0.5, 0.5, 0.3077], ["Ga", "1d", 0.5, 0.5, 0.5]], "relaxed_in": "r²SCAN", "before_relaxation": {"source": "a calculated one from the Alexandria database", "space_group": "P4/mmm", "cell": {"a": 3.168, "c": 21.693}, "sites": [["Sc", "1a", 0, 0, 0], ["Sc", "2g", 0, 0, 0.2057], ["Sc", "2g", 0, 0, 0.4127], ["In", "2h", 0.5, 0.5, 0.1028], ["In", "2h", 0.5, 0.5, 0.3081], ["Ga", "1d", 0.5, 0.5, 0.5]]}}, "notes_on_the_results": {"notes": ["The relaxed crystal is itself among the listed phases, one from Alexandria.", "The magnetic order is undecided, since the lowest states are too close to rank with confidence."]}, "run_times": {"relaxation_and_ground_state": ["The learned potential PET-MAD, first guess at the structure, which DFT may not use (10 atoms): 10 s on 4 vCPUs (Intel Xeon).", "r²SCAN single point, 18 runs: from 9 s (10 atoms, 144 k-points, light settings) to 35 s (20 atoms, 72 k-points, spin-polarised, light settings) on 4 vCPUs, summing to 6.8 min.", "r²SCAN single point, 23 runs (spin-polarised): from 6 s (20 atoms, 81 k-points, light settings) to 34 s (40 atoms, 64 k-points, light settings) on 16 vCPUs (AMD EPYC), summing to 5.5 min.", "r²SCAN relaxation, 3 runs (spin-polarised): from 10 s (10 atoms, 196 k-points, 5 steps) to 54 s (20 atoms, 256 k-points, 4 steps) on 16 vCPUs (AMD EPYC), summing to 90 s.", "r²SCAN single point with band energies (20 atoms, 256 k-points, bands at 86 k-points, spin-polarised): 48 s on 16 vCPUs (AMD EPYC).", "Together these used 2.5 vCPU-hours."]}}